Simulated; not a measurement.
{"formula": "Sr2NiRuO6", "space_group": "I4/m", "property": "electric field gradients and quadrupole couplings", "method": {"name": "r²SCAN+U (U = 2.4 eV on Ni)", "program": "our DFT code", "known_error": "In our tests on 74 crystals, none a known magnet or with a U, 83 quadrupole couplings lay typically 10% from the measured ones, but small ones can be far off, and in four salts with nearly degenerate d orbitals Fe's Mössbauer splittings were mostly 1.6 to 3 times too large."}, "notes": ["The gradients are for atoms at rest. Vzz is the tensor's principal value of largest size. A coupling is the size of eQVzz/h, for the isotope's tabulated quadrupole moment Q (Stone, IAEA, INDC(NDS)-0833, 2021). A site's number counts its element's sites in the structure's order.", "The gradient at Ni is less sure than the known error says. In our repeats of gradients over 0.3 × 10²¹ V/m² that passed our other checks, our DFT code's and VASP's sizes differed by over a quarter at 17 of 48 sites of Ni and 12 of 44 of Ir, against 4% of all others.", "The gradients are those of the magnetic state, whose order, uneven filling of the orbitals or slight distortion can give a site a gradient or an asymmetry that the structure's symmetry forbids. Where it makes a site's atoms differ, the largest is given. An NQR line leaves out the hyperfine field of that order, which would split it.", "The remaining notes are on the crystal's structure and ground state.", "r²SCAN+U can choose the wrong magnetic order, or give one to a crystal that really has none."], "caution": "Some of these results are doubtful; see the notes after them.", "values": {"sites": {"Sr": {"Vzz_1e21_V_per_m2": -2.57, "asymmetry": 0.0, "isotope": "87Sr", "quadrupole_coupling_size_MHz": 19.0, "highest_NQR_line_MHz": 3.16}, "Ni": {"Vzz_1e21_V_per_m2": 0.95, "asymmetry": 0.0, "isotope": "61Ni", "quadrupole_coupling_size_MHz": 3.74, "highest_NQR_line_MHz": 1.87}, "Ru": {"Vzz_1e21_V_per_m2": -1.06, "asymmetry": 0.0, "isotope": "101Ru", "quadrupole_coupling_size_MHz": 11.8, "highest_NQR_line_MHz": 3.53}, "O1": {"Vzz_1e21_V_per_m2": 7.45, "asymmetry": 0.0, "Vzz_axis": "along c (along its bonds to Ni and Ru)", "isotope": "17O", "quadrupole_coupling_size_MHz": 4.61, "highest_NQR_line_MHz": 1.38}, "O2": {"Vzz_1e21_V_per_m2": 6.78, "asymmetry": 0.18, "Vzz_axis": "at right angles to c (along its bonds to Ni and Ru)", "isotope": "17O", "quadrupole_coupling_size_MHz": 4.2, "highest_NQR_line_MHz": 1.25}}}, "structure": {"cell": {"a": 5.502, "c": 7.936}, "sites": [["Sr", "4d", 0, 0.5, 0.25], ["Ni", "2a", 0, 0, 0], ["Ru", "2b", 0, 0, 0.5], ["O", "4e", 0, 0, 0.2575], ["O", "8h", 0.2231, 0.2917, 0]], "relaxed_in": "r²SCAN+U (U = 2.4 eV on Ni)", "starting_structure": "a calculated one from the Alexandria database"}, "ground_state": {"method": "r²SCAN+U", "program": "our DFT code", "energy_above_hull_meV_per_atom": 8, "magnetic_order": "ferromagnetic"}, "notes_on_the_results": {"notes": ["By Löwdin's projections, O1's p orbital along the axis of Vzz holds 1.55 electrons, and the two across it 1.70 each on average; O2's p orbital along the axis of Vzz holds 1.56 electrons, and the two across it 1.69 each on average. These counts move charge from anions to cations, so they compare only between sites with like neighbours, and to about 0.03 electron. In our tests an imbalance of under 0.2 electron followed the gradient poorly.", "At Sr, Ni and Ru, a coarser mesh of k-points may change the gradient by up to a quarter, or by 0.04 × 10²¹ V/m² where it is small.", "The remaining notes are on the crystal's structure and ground state.", "The Ru ions lie on a symmetry axis and, by a rough count from the net moment, may have their d level partly filled. Uniform strains that split it led to no clearly lower state, but no run started from a Jahn–Teller distortion that alternates from ion to ion. So r²SCAN+U could have missed a gap that needs such a distortion, or an order of the orbitals or charges.", "The electrons with a U may settle in several states, and this is the lowest that a search found in this cell.", "The crystal comes out as a metal with its U, which suits insulators: a U favours moments, and an order of charges or orbitals that would open a gap can be missed.", "The ground state leaves out spin–orbit coupling, which is strong on Ru, and can change or remove the moments, and with them the order and any gap."]}, "run_times": {"this_property": ["Our DFT code, r²SCAN+U single point with electric field gradients, 2 runs (10 atoms, spin-polarised): 33 s (12×12×12 k-mesh) and 46 s (15×15×15 k-mesh) on 16 vCPUs (AMD EPYC).", "Our DFT code, r²SCAN+U single point (10 atoms, 1,024 k-points, spin-polarised): 31 s on 16 vCPUs (AMD EPYC).", "Together these used 29 vCPU-minutes."]}}